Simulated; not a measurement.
{"formula": "Cr3Fe", "space_group": "P2/m", "property": "relaxed structure and formation energy", "method": {"name": "r²SCAN", "program": "dft", "known_error": "On magnetic metals in our tests, it missed measured formation enthalpies by 0.08 eV per atom and volumes by 2% on average. Its competing phases and elements may have used any of our builds. Put on one zero, their energies agreed within 0.13 meV per atom in nine of ten, but about one magnetic run in fifty ended in another state."}, "notes": ["A learned potential took the relaxation's first steps, and DFT finished it. No distortion of lower symmetry was looked for, except any that an order of spins or orbitals brings, so the crystal may be unstable against one.", "The hull is built from a list of measured and predicted phases of these elements, in the same method. Most of those were relaxed by a learned potential and then loosely by DFT, which in a few left the potential's cell as it was.", "In our tests the cohesive energies of 22 transition metals missed by 0.4 eV per atom on average, and a compound carries its elements' errors in proportion.", "The states at the Fermi level are averaged over about 0.1 eV.", "A label such as Cr1 counts that element's sites, in the structure's order.", "The formation energy is relative to antiferromagnetic bcc Cr and ferromagnetic bcc Fe.", "r²SCAN puts the magnetic metals Cr, Fe and Co too low in energy beside many of their compounds, so one that has been made can seem unstable, most of all where that element is among its competing phases. In our tests, the formation energies of CoSb, Co₂P, Zr₂Co, HfCo₂, FeGe, FeSi and Cr₃Si lay about 0.1 to 0.2 eV per atom above measured ones, but those of Pt's alloys with Cr or Fe (CrPt₃, FePt, FePt₃ and Fe₃Pt) lay about as far below.", "r²SCAN can give a metal moments that are too large, or that the real one lacks, and can choose the wrong order."], "structure": {"cell": {"a": 2.507, "b": 4.119, "c": 4.843, "beta": 99.99}, "sites": [["Cr", "1a", 0, 0, 0], ["Cr", "2n", 0.2383, 0.5, 0.7463], ["Fe", "1g", 0.5, 0, 0.5]], "relaxed_in": "r²SCAN", "before_relaxation": {"source": "a calculated one from the Alexandria database", "space_group": "P2/m", "cell": {"a": 2.419, "b": 4.031, "c": 4.752, "beta": 99.62}, "sites": [["Cr", "1a", 0, 0, 0], ["Cr", "2n", 0.235, 0.5, 0.7501], ["Fe", "1g", 0.5, 0, 0.5]]}}, "values": {"formation_energy_eV_per_atom": 0.199, "energy_above_hull_meV_per_atom": 199, "cohesive_energy_eV_per_atom": 3.58, "band_gap_eV": 0.0, "states_at_fermi_level_per_eV_per_atom": 0.11, "unenhanced_sommerfeld_coefficient_mJ_per_K2_per_mol_of_atoms": 0.26, "density_g_per_cm3": 7.14, "volume_Å3_per_atom": 12.32, "magnetic_order": "antiferromagnetic", "kind_of_order_is_decided_in_this_method": true, "net_moment_μB_per_formula_unit": 0.0, "dimensions_of_bonding": 3, "is_polar": false, "nearest_neighbours_Å": {"Cr–Cr": 2.48, "Fe–Fe": 2.51}, "neighbours": {"Cr1": "10 Cr (2 at 2.51, 4 at 2.52 and 4 at 2.93 Å) and 4 Fe (2 at 2.53 and 2 at 2.91 Å)", "Cr2": "10 Cr (6 at 2.48 to 2.58 and 4 at 2.91 to 2.93 Å) and 4 Fe (2 at 2.52 and 2 at 2.89 Å)", "Fe": "2 Fe at 2.51 Å and 12 Cr (6 at 2.52 to 2.53 and 6 at 2.89 to 2.91 Å)"}, "lowest_mixture_of_other_formulas": [{"formula": "Cr", "share_of_atoms": 0.75}, {"formula": "Fe", "share_of_atoms": 0.25}], "energy_above_that_mixture_meV_per_atom": 199}, "notes_on_the_results": {"notes": ["Another structure of this formula, one from Alexandria in space group Cmmm, lies 23 meV per atom below the crystal. That structure has a formation energy of 0.175 eV per atom and 12.9 Å³ per atom, and is listed with 4 atoms in its primitive cell. On its own mesh of k-points, that structure's gap is zero in r²SCAN.", "It has no gap, as the valence and conduction bands overlap, by at least 0.31 eV."]}, "run_times": {"relaxation_and_ground_state": ["The learned potential PET-OMat, first guess at the structure, which DFT may not use (4 atoms): 8 s on 4 vCPUs (AMD EPYC).", "r²SCAN single point, 33 runs: from 4 s (4 atoms, 672 k-points, light settings) to 16 s (8 atoms, 360 k-points, spin-polarised, light settings) on 4 vCPUs (AMD EPYC), summing to 5.2 min.", "r²SCAN single point, 12 runs (8 atoms, spin-polarised): from 5 s (360 k-points, light settings) to 23 s (864 k-points) on 16 vCPUs, summing to 1.8 min.", "r²SCAN relaxation, 10 runs (spin-polarised): from 6 s (4 atoms, 792 k-points, 7 steps) to 43 s (4 atoms, 4,704 k-points, 6 steps) on 16 vCPUs, summing to 3.4 min.", "r²SCAN single point with band energies, 6 runs (8 atoms, 864 k-points, spin-polarised): from 12 s (bands at 10 k-points) to 30 s (bands at 708 k-points) on 16 vCPUs, summing to 1.8 min.", "Together these used 2.2 vCPU-hours."]}}